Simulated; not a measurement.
{"material": "amorphous SiO₂/largely crystalline HfO₂ with an oxide layer of 75% Ba and 25% Ag", "family": "dipole layers between amorphous silica and largely crystalline hafnia", "design": {"dopant": "Ba", "codopant": "Ag", "share": 25}, "added_cations_1e14_per_cm2": {"Ag": 1.81, "Ba": 5.44}, "method": "Learned potentials made this structure. NEP89 quenched the two films, and PET-MAD relaxed them, and then, with every mass set to 25 u, melted the middle of the stack at 5000 K, held it at 3200 K for 4.5 ps, cooled it to 1400 K in 9 ps and then to 100 K, and relaxed it. r²SCAN at 500 eV (PAW, Γ point, dipole correction) then relaxed it for up to 12 steps, towards 0.12 eV/Å. Atoms tagged 0 stayed where the potentials put them, and those tagged 2 moved as one body. The undoped stacks' and crystalline oxides' values were calculated beforehand in the DFT code, with the same PAW files. A threshold shift is the vacuum step of a blank, which is the same stack with a layer of HfO₂, less this stack's.", "check_against_measurements": "This method missed its check: for six elements, differences between mean shifts were 0.32 V off, where 0.25 was allowed and predicting no change gives 0.44. That supports a large change's direction, and not its size. The other quantities are unchecked. No measured shift was compared for Ag. No measured shift was compared for Ba.", "limits": "There is no silicon channel, gate metal or fixed charge, and the layer was put at the interface by hand. The potentials have no explicit long-range electrostatics. PET-MAD's energies favour large dipoles more than r²SCAN's do, so it probably exaggerates differences between layers. The slab's free faces can set its gap. The melt's height is fixed by an assumed volume for each oxide, which the added thickness mostly repeats.", "note": "This is one small glass. Its step scatters from glass to glass by 0.6 to 1.2 V, depending on the layer, so only the mean of many is a prediction. A state's shares are as the DFT code divides it among the atoms, and another division would give other shares.", "zero_of_the_shifts": "The blank only adds HfO₂ to HfO₂, which should shift nothing, yet its vacuum step lies 0.26 ± 0.05 V from that of the stack with no layer, for an unknown cause. So the zero of these shifts is unsure by about that much, and those from the blank were mostly more negative than the measured ones.", "threshold_shift_of_all_cells_V": {"mean": -1.365, "standard_error": 0.095, "cells": 126, "mean_from_the_stack_with_no_layer": -1.102}, "r2SCAN": {"vacuum_step_hafnia_less_silica_eV": 0.439, "slab_gap_eV": 0.817, "highest_filled_state_shares": {"O": 0.59, "Si": 0.0, "Hf": 0.02, "Ba": 0.04, "Ag": 0.35}, "lowest_empty_state_shares": {"O": 0.57, "Si": 0.01, "Hf": 0.02, "Ba": 0.02, "Ag": 0.38}, "threshold_shift_V": -1.805, "largest_force_left_eV_per_angstrom": 0.796, "dopants": {"Ag": {"effective_coordination_number": 3.4, "oxygen_bond_angstrom": 2.066, "share_of_its_oxygens_on_Si": 0.17, "share_of_its_oxygens_on_Hf": 0.67}, "Ba": {"effective_coordination_number": 4.53, "oxygen_bond_angstrom": 2.656, "share_of_its_oxygens_on_Si": 0.5, "share_of_its_oxygens_on_Hf": 0.45}}, "Si_O_Si_bridges": 44, "oxygens_on_one_Si": 6, "O_O_bonds": 0}, "structure_from_the_learned_potentials": {"cell_angstrom": [10.5, 10.5, 29.0], "elements": "O O O O O Si Si O Si Si Si Si O O O O O O Si O O O Si O Si Si O Si Si O O O O O O Si O O O O Si O O O O Si Si Si O O O Si Si Si O O O O O O O Si O O O Si O O Si Si O O Hf O O O Hf Hf O O O O Hf O O Hf O O Hf O Hf O O O Hf O O O O O Hf Hf O O O O O O O Hf O O O O O O O Hf Hf Hf Hf O O O O O Hf O O Hf Hf O O Hf Hf O O Hf Hf O Hf Hf O O Ba O O Ba O O O Ba Ba Ba O O Ba Ag Ag", "tags": "000111011101001011000011101100111010001100010100101011000010011110001111122112112121112111222211122221122222211211121122211122222212112112111221111111111111111", "positions_angstrom": [[0.65, 7.372, 8.502], [7.923, 1.244, 8.731], [8.606, 9.774, 5.718], [2.074, 0.676, 11.328], [2.746, 8.032, 12.326], [7.574, 7.316, 9.798], [7.054, 9.508, 6.161], [7.045, 6.362, 13.708], [8.129, 2.846, 9.121], [7.222, 5.617, 12.33], [3.577, 5.791, 7.093], [6.105, 9.963, 10.564], [9.646, 9.429, 8.026], [1.666, 3.479, 5.166], [9.188, 7.468, 10.03], [0.365, 2.667, 7.264], [0.385, 3.734, 12.286], [4.051, 6.797, 10.394], [6.63, 6.561, 6.896], [2.725, 1.775, 6.788], [2.504, 6.864, 6.494], [7.392, 6.573, 8.341], [2.561, 1.258, 12.801], [1.502, 1.054, 13.958], [5.665, 3.512, 11.023], [6.426, 0.661, 8.468], [6.623, 0.079, 11.978], [9.353, 3.5, 11.794], [10.016, 9.482, 6.458], [9.395, 3.806, 5.393], [9.337, 3.193, 10.147], [6.928, 6.451, 10.96], [4.04, 0.584, 13.172], [0.58, 0.2, 6.275], [6.295, 1.256, 14.307], [1.262, 1.297, 7.277], [8.175, 3.65, 7.706], [7.003, 2.709, 5.467], [6.792, 3.328, 9.89], [7.128, 8.834, 10.006], [0.353, 3.848, 6.117], [1.536, 0.612, 8.706], [5.041, 6.431, 7.185], [2.771, 9.077, 9.79], [3.737, 4.37, 6.347], [3.546, 8.24, 10.969], [5.783, 1.675, 5.776], [3.136, 2.977, 5.782], [8.738, 5.027, 12.094], [4.432, 2.27, 5.049], [8.639, 2.408, 12.652], [7.929, 3.869, 6.12], [3.399, 5.372, 10.043], [1.715, 10.267, 10.072], [6.676, 9.743, 7.734], [6.801, 7.912, 5.991], [5.627, 1.62, 7.411], [6.175, 0.134, 5.334], [5.284, 2.14, 11.705], [0.434, 5.36, 6.734], [0.163, 8.031, 6.041], [10.177, 8.45, 9.206], [0.336, 9.391, 10.354], [6.091, 4.452, 12.265], [4.87, 9.112, 11.154], [0.928, 6.899, 6.947], [2.892, 5.455, 8.524], [7.207, 5.324, 6.009], [5.637, 1.064, 12.885], [1.916, 4.237, 12.368], [2.123, 5.045, 10.965], [2.134, 5.28, 13.567], [10.14, 2.523, 18.36], [1.437, 0.117, 21.938], [10.181, 8.222, 23.948], [6.712, 6.54, 20.175], [6.646, 7.79, 18.414], [3.184, 1.533, 22.421], [6.694, 9.259, 19.98], [10.159, 1.259, 20.264], [6.686, 0.164, 23.893], [3.376, 2.265, 16.561], [10.182, 6.782, 22.425], [1.388, 6.518, 18.285], [10.156, 4.019, 19.838], [8.414, 5.131, 19.797], [4.933, 7.896, 22.134], [10.182, 9.223, 20.161], [1.399, 10.417, 19.771], [5.073, 1.194, 18.363], [4.934, 9.37, 23.523], [8.444, 5.368, 21.939], [3.183, 0.164, 23.894], [8.43, 7.894, 22.137], [3.204, 2.534, 18.502], [3.187, 1.254, 20.245], [8.578, 6.412, 18.219], [6.68, 8.222, 23.951], [4.933, 2.648, 22.131], [6.685, 5.413, 23.893], [4.934, 4.119, 23.522], [1.458, 5.114, 19.736], [1.283, 9.02, 18.198], [10.186, 5.413, 23.898], [3.184, 5.414, 23.896], [3.184, 8.224, 23.949], [8.444, 0.116, 21.939], [1.436, 5.366, 21.939], [10.186, 0.162, 23.896], [10.189, 7.799, 18.723], [3.189, 4.029, 20.012], [8.434, 2.645, 22.136], [4.863, 6.496, 18.279], [10.171, 6.524, 20.315], [8.162, 3.788, 18.215], [1.433, 7.895, 22.138], [2.81, 2.896, 12.576], [3.167, 7.799, 18.385], [3.182, 6.784, 22.423], [6.681, 6.784, 22.425], [1.434, 9.369, 23.524], [4.969, 9.024, 18.158], [8.351, 1.268, 18.349], [3.168, 6.543, 20.248], [4.938, 0.121, 21.938], [10.185, 2.972, 23.946], [8.434, 9.368, 23.523], [6.682, 2.974, 23.947], [1.436, 2.645, 22.134], [1.436, 4.118, 23.523], [8.449, 10.362, 19.797], [3.186, 2.973, 23.948], [3.153, 9.244, 19.884], [4.907, 5.164, 19.796], [6.683, 1.535, 22.423], [1.512, 3.768, 18.133], [9.9, 2.709, 16.386], [8.437, 4.118, 23.523], [4.931, 10.311, 19.809], [6.7, 1.243, 20.38], [6.657, 2.547, 18.853], [10.185, 1.532, 22.422], [4.935, 5.369, 21.937], [6.676, 4.0, 20.261], [4.462, 0.172, 15.98], [4.44, 4.17, 10.21], [10.041, 8.72, 14.535], [9.202, 0.903, 14.546], [1.357, 1.275, 18.308], [3.167, 8.054, 16.311], [5.05, 3.724, 18.305], [7.826, 5.054, 16.025], [0.306, 7.306, 12.625], [1.602, 3.412, 15.475], [6.682, 7.43, 16.411], [8.51, 8.945, 18.234], [4.284, 6.907, 14.332], [8.35, 8.179, 15.517], [1.248, 8.534, 15.671]]}, "structure_after_r2SCAN": {"cell_angstrom": [10.5, 10.5, 29.0], "elements": "O O O O O Si Si O Si Si Si Si O O O O O O Si O O O Si O Si Si O Si Si O O O O O O Si O O O O Si O O O O Si Si Si O O O Si Si Si O O O O O O O Si O O O Si O O Si Si O O Hf O O O Hf Hf O O O O Hf O O Hf O O Hf O Hf O O O Hf O O O O O Hf Hf O O O O O O O Hf O O O O O O O Hf Hf Hf Hf O O O O O Hf O O Hf Hf O O Hf Hf O O Hf Hf O Hf Hf O O Ba O O Ba O O O Ba Ba Ba O O Ba Ag Ag", "tags": "000111011101001011000011101100111010001100010100101011000010011110001111122112112121112111222211122221122222211211121122211122222212112112111221111111111111111", "positions_angstrom": [[0.65, 7.372, 8.502], [7.923, 1.244, 8.731], [8.606, 9.774, 5.718], [2.204, 0.754, 11.157], [2.7, 8.111, 12.409], [7.59, 7.367, 9.763], [7.054, 9.508, 6.161], [7.417, 6.448, 13.564], [8.112, 2.834, 9.1], [7.372, 5.664, 12.208], [3.577, 5.791, 7.093], [6.076, 9.959, 10.586], [9.646, 9.429, 8.026], [1.666, 3.479, 5.166], [9.194, 7.485, 10.015], [0.365, 2.667, 7.264], [0.303, 3.338, 12.223], [3.88, 6.71, 10.564], [6.63, 6.561, 6.896], [2.725, 1.775, 6.788], [2.504, 6.864, 6.494], [7.392, 6.573, 8.341], [2.498, 1.154, 12.717], [1.333, 0.671, 13.673], [5.701, 3.57, 11.058], [6.426, 0.661, 8.468], [6.536, 0.096, 12.03], [9.269, 3.416, 11.727], [10.016, 9.482, 6.458], [9.395, 3.806, 5.393], [9.342, 3.053, 10.115], [6.91, 6.488, 10.898], [3.992, 0.531, 13.098], [0.58, 0.2, 6.275], [6.188, 1.385, 14.32], [1.262, 1.297, 7.277], [8.175, 3.65, 7.706], [7.003, 2.709, 5.467], [6.807, 3.343, 9.916], [7.184, 8.895, 10.046], [0.353, 3.848, 6.117], [1.536, 0.612, 8.706], [5.041, 6.431, 7.185], [2.736, 9.001, 9.796], [3.737, 4.37, 6.347], [3.489, 8.219, 11.036], [5.783, 1.675, 5.776], [3.136, 2.977, 5.782], [8.844, 5.033, 11.85], [4.432, 2.27, 5.049], [8.321, 2.581, 12.683], [7.929, 3.869, 6.12], [3.319, 5.297, 10.061], [1.732, 10.241, 10.035], [6.676, 9.743, 7.734], [6.801, 7.912, 5.991], [5.627, 1.62, 7.411], [6.175, 0.134, 5.334], [5.252, 2.234, 11.77], [0.434, 5.36, 6.734], [0.163, 8.031, 6.041], [10.195, 8.464, 9.202], [0.328, 9.421, 10.36], [6.181, 4.538, 12.292], [4.865, 9.036, 11.088], [0.928, 6.899, 6.947], [2.892, 5.455, 8.524], [7.207, 5.324, 6.009], [5.541, 1.111, 12.909], [1.75, 4.043, 12.306], [2.024, 4.786, 10.88], [1.763, 5.158, 13.449], [9.475, 1.63, 17.923], [0.726, -0.809, 21.45], [9.471, 7.297, 23.46], [5.962, 5.598, 19.698], [5.927, 6.796, 17.971], [2.474, 0.608, 21.934], [6.133, 8.314, 19.343], [9.464, 0.348, 19.758], [5.975, -0.762, 23.405], [2.662, 1.569, 16.135], [9.472, 5.856, 21.937], [0.645, 5.539, 17.741], [9.42, 3.094, 19.378], [7.689, 4.196, 19.331], [4.222, 6.971, 21.646], [9.362, 8.296, 19.542], [0.706, 9.503, 19.318], [4.337, 0.271, 17.868], [4.223, 8.444, 23.035], [7.734, 4.443, 21.451], [2.473, -0.761, 23.406], [7.72, 6.969, 21.649], [2.515, 1.638, 18.099], [2.48, 0.313, 19.757], [7.818, 5.548, 17.801], [5.969, 7.297, 23.463], [4.222, 1.722, 21.643], [5.974, 4.487, 23.406], [4.223, 3.194, 23.034], [0.745, 4.206, 19.303], [0.643, 8.045, 17.831], [9.476, 4.488, 23.41], [2.473, 4.489, 23.408], [2.474, 7.299, 23.461], [7.734, -0.809, 21.451], [0.725, 4.441, 21.451], [9.475, -0.763, 23.408], [9.498, 6.795, 18.205], [2.496, 3.111, 19.578], [7.723, 1.72, 21.648], [4.196, 5.562, 17.737], [9.493, 5.588, 19.817], [7.451, 2.89, 17.709], [0.722, 6.969, 21.65], [2.733, 2.807, 12.715], [2.497, 6.904, 17.99], [2.471, 5.859, 21.935], [5.97, 5.858, 21.937], [0.723, 8.444, 23.036], [4.265, 8.076, 17.719], [7.672, 0.379, 17.824], [2.456, 5.619, 19.718], [4.228, -0.805, 21.45], [9.475, 2.047, 23.458], [7.723, 8.443, 23.036], [5.971, 2.048, 23.459], [0.726, 1.72, 21.646], [0.725, 3.193, 23.035], [7.767, 9.531, 19.312], [2.475, 2.047, 23.46], [2.485, 8.332, 19.464], [4.212, 4.233, 19.327], [5.972, 0.61, 21.935], [0.792, 2.822, 17.777], [9.317, 2.019, 15.922], [7.726, 3.193, 23.035], [4.262, 9.395, 19.328], [5.997, 0.299, 19.854], [5.946, 1.64, 18.34], [9.474, 0.606, 21.934], [4.224, 4.444, 21.449], [5.978, 3.051, 19.775], [3.458, -0.602, 15.537], [4.47, 4.203, 10.249], [9.324, 8.286, 14.451], [8.992, 0.414, 14.012], [0.664, 0.308, 17.802], [2.449, 7.288, 15.922], [4.343, 2.815, 17.852], [7.328, 3.601, 15.291], [0.246, 7.193, 12.554], [1.046, 3.096, 15.288], [6.029, 6.575, 15.907], [7.924, 8.044, 17.284], [3.961, 6.328, 14.3], [7.721, 7.452, 15.357], [0.484, 7.956, 15.59]]}, "run_times": ["melt and quench of 2 cells with the learned potential PET-MAD, 64 runs (159 atoms): 2,078 to 5,082 s each on 4 vCPUs (AMD EPYC, Intel Xeon).", "r²SCAN relaxation, 126 runs (159 atoms): 127 to 819 s each on 16 vCPUs (AMD EPYC, Intel Xeon).", "HSE06 single point, 4 runs (159 atoms): 568 to 1,014 s each on 16 vCPUs (AMD EPYC, Intel Xeon)."]}